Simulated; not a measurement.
{"formula": "C6Cl10", "space_group": "P2_1/c", "property": "relaxed structure and formation energy", "method": {"name": "r²SCAN+rVV10", "program": "dft", "known_error": "On crystals of molecules or chains in our tests, it missed measured formation enthalpies by 0.07 eV per atom and volumes by 3% on average. Its competing phases and elements may have used any of our builds. Put on one zero, their energies agreed within 0.13 meV per atom in nine of ten, but about one magnetic run in fifty ended in another state."}, "notes": ["A learned potential took the relaxation's first steps, and DFT finished it. No distortion of lower symmetry was looked for, except any that an order of spins or orbitals brings, so the crystal may be unstable against one.", "The hull is built from a list of measured and predicted phases of these elements, in the same method. Most of those were relaxed by a learned potential and then loosely by DFT, which in a few left the potential's cell as it was.", "The cohesive energy is relative to free atoms, and not to free molecules.", "A label such as C1 counts that element's sites, in the structure's order.", "The formation energy is relative to graphite and Cl₂ molecules.", "Our list of phases has no other structure of this formula, so none was compared.", "In a crystal of molecules, the gap in r²SCAN+rVV10 was typically 35 to 45% narrower than by G₀W₀ in our tests."], "values": {"formation_energy_eV_per_atom": -0.09, "energy_above_hull_meV_per_atom": 161, "cohesive_energy_eV_per_atom": 3.8, "band_gap_eV": 3.2, "gap_is_direct": false, "least_direct_gap_eV": 3.22, "density_g_per_cm3": 2.21, "volume_Å3_per_atom": 19.99, "magnetic_order": "none", "dimensions_of_bonding": 0, "is_polar": false, "nearest_neighbours_Å": {"C–C": 1.35, "C–Cl": 1.7}, "neighbours": {"C1 and C5": "1 C at 1.35 Å and 2 Cl at 1.70 to 1.71 Å", "C2 and C6": "2 C (1 at 1.35 and 1 at 1.53 Å) (127 to 128° apart) and 1 Cl at 1.72 Å", "C3 and C4": "2 C at 1.53 to 1.60 Å (113° apart) and 2 Cl at 1.78 to 1.80 Å", "Cl1, Cl2, Cl3, Cl4, Cl5, Cl6, Cl7, Cl8, Cl9 and Cl10": "1 C at 1.70 to 1.80 Å"}, "lowest_mixture_of_other_formulas": [{"formula": "C2Cl6", "space_group": "Pnma", "share_of_atoms": 0.833, "formation_energy_eV_per_atom": -0.301, "structure_is_from": "the Materials Project"}, {"formula": "C", "share_of_atoms": 0.167}], "energy_above_that_mixture_meV_per_atom": 161}, "measured": ["Measured at 193 K: a = 12.894 Å, b = 6.705 Å, c = 15.375 Å and β = 93.86° (Schollmeyer and Detert, Acta Crystallographica E, 2012; COD 2234930). The relaxed volume is 3.5% smaller. In the measured cell, the relaxed fractional coordinates put every atom within 0.10 Å of its measured place.", "Measured: volume 20.72 Å³/atom (193 K, diffraction)."], "structure": {"cell": {"a": 12.722, "b": 6.598, "c": 15.283, "beta": 94.29}, "sites": [["C", "4e", 0.103, 0.1475, 0.1561], ["C", "4e", 0.2032, 0.1804, 0.1354], ["C", "4e", 0.2407, 0.2115, 0.5548], ["C", "4e", 0.259, 0.5262, 0.0699], ["C", "4e", 0.3294, 0.5858, 0.2311], ["C", "4e", 0.3429, 0.5738, 0.1442], ["Cl", "4e", 0.01, 0.7127, 0.4042], ["Cl", "4e", 0.0775, 0.0286, 0.252], ["Cl", "4e", 0.1348, 0.6384, 0.0902], ["Cl", "4e", 0.1527, 0.2485, 0.46], ["Cl", "4e", 0.2156, 0.5472, 0.2806], ["Cl", "4e", 0.2947, 0.637, 0.9696], ["Cl", "4e", 0.3021, 0.0951, 0.2095], ["Cl", "4e", 0.3641, 0.1821, 0.0272], ["Cl", "4e", 0.4324, 0.6436, 0.3055], ["Cl", "4e", 0.4681, 0.6168, 0.1127]], "relaxed_in": "r²SCAN+rVV10", "before_relaxation": {"source": "a measured one from the Crystallography Open Database", "space_group": "P2_1/c", "cell": {"a": 12.894, "b": 6.705, "c": 15.375, "beta": 93.86}, "sites": [["C", "4e", 0.1071, 0.1447, 0.1543], ["C", "4e", 0.2046, 0.1796, 0.1334], ["C", "4e", 0.2412, 0.2106, 0.5534], ["C", "4e", 0.2577, 0.5212, 0.0693], ["C", "4e", 0.3257, 0.5804, 0.2286], ["C", "4e", 0.34, 0.5674, 0.1436], ["Cl", "4e", 0.005, 0.7072, 0.404], ["Cl", "4e", 0.0824, 0.0263, 0.2498], ["Cl", "4e", 0.1351, 0.6296, 0.0885], ["Cl", "4e", 0.1554, 0.2466, 0.4598], ["Cl", "4e", 0.2126, 0.5443, 0.2773], ["Cl", "4e", 0.2953, 0.6337, 0.9714], ["Cl", "4e", 0.3034, 0.0967, 0.2069], ["Cl", "4e", 0.363, 0.1866, 0.0255], ["Cl", "4e", 0.4269, 0.6355, 0.3035], ["Cl", "4e", 0.4657, 0.6064, 0.1134]]}}, "notes_on_the_results": {"notes": ["The strongest bonds, judged by their lengths, form separate C₆Cl₁₀ groups, and the shortest contact between those is Cl–Cl at 3.28 Å.", "The relaxed crystal is itself among the listed phases, and the Materials Project or the COD lists a sample in its space group.", "No moments survive from a start with parallel spins.", "The band gap is indirect, from Γ to a point near k = (0.33, 0, 0.17). At their nearest, the two edges' k-points lie 0.18 Å⁻¹ apart. The least direct gap lies at Γ. Here k is in the reciprocal axes of the conventional cell."]}, "run_times": {"relaxation_and_ground_state": ["The learned potential PET-MAD, first guess at the structure, which DFT may not use (64 atoms): 24 s on 4 vCPUs (AMD EPYC).", "r²SCAN+rVV10 single point (64 atoms, 8 k-points, spin-polarised): 25 s on 16 vCPUs (Intel Xeon).", "r²SCAN+rVV10 relaxation, 2 runs (64 atoms): 38 s (36 k-points, 2 steps) and 52 s (8 k-points, 10 steps) on 16 vCPUs (Intel Xeon).", "r²SCAN+rVV10 single point with band energies, 3 runs (64 atoms, 8 k-points): from 30 s (bands at 12 k-points) to 72 s (bands at 35 k-points) on 16 vCPUs (Intel Xeon), summing to 2.2 min.", "Together these used 68 vCPU-minutes."]}}